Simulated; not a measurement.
{"formula": "Sc6O", "space_group": "P-31m", "property": "surface energy and work function", "of": {"face": "(1 0 -1 0)", "termination": "2 Sc, with Sc2O at 1.58 Å beneath it as cut"}, "method": {"name": "r²SCAN on a slab", "program": "dft", "known_error": "In our r²SCAN tests on four faces of Fe and Ni, work functions were 0.25 to 1.0 eV too low, and Fe's mean surface energy matched measurement; other magnets' are untested."}, "notes": ["The slab was started in the crystal's magnetic order, and no other was tried at the face.", "The surface stress is rough: in our test on one face of a metal, it went from 0.8 to 1.9 N/m with the mesh and the thickness.", "The cut breaks 40.1 Sc–Sc (3.31 to 3.32 Å) bonds per nm², for the two new faces together.", "The slab is bare and stoichiometric. A learned potential (PET-OMat) chose its cut and starting positions, from which r²SCAN relaxed it. A reconstruction may have been missed, and no other thickness was tried.", "The remaining notes are on the crystal's structure and ground state.", "r²SCAN can give a metal moments that are too large, or that the real one lacks, and can choose the wrong order."], "values": {"surface_energy_J_per_m2": 1.37, "work_function_eV": 3.25, "tensile_surface_stress_averaged_over_directions_N_per_m": 1.7, "outer_atoms_move_out_from_slab_middle_A": {"Sc": -0.04}}, "structure": {"cell": {"a": 5.653, "c": 5.287}, "sites": [["Sc", "6k", 0.3229, 0, 0.2492], ["O", "1a", 0, 0, 0]], "relaxed_in": "r²SCAN", "starting_structure": "a calculated one, made by putting other elements into a structure from the Materials Project or the Crystallography Open Database and relaxing it with the learned potential PET-OMat", "slab": {"atoms": 42, "thickness_A": 14.7, "surface_cell": {"a": 5.65, "b": 10.57, "gamma": 90.0}}}, "ground_state": {"method": "r²SCAN", "program": "dft", "energy_above_hull_meV_per_atom": 17, "magnetic_order": "antiferromagnetic"}, "run_times": {"this_property": ["The learned potential PET-OMat, first guess at the structure, which DFT may not use (14 atoms): 9 s on 4 vCPUs (AMD EPYC).", "The learned potential PET-OMat, screening and relaxations of candidate slabs, 4 runs: from 39 s (at most 96 atoms, 1 face) to 3.1 min (at most 96 atoms, 12 faces) on 16 vCPUs (AMD EPYC), summing to 7.6 min.", "r²SCAN relaxation in a fixed cell, 4 runs (spin-polarised, cell with vacuum): from 36 s (14 atoms, 49 k-points, 5 steps) to 5.7 min (70 atoms, 16 k-points, 5 steps) on 16 vCPUs (AMD EPYC), summing to 13 min.", "r²SCAN single point, 8 runs (spin-polarised): from 23 s (14 atoms, 100 k-points, cell with vacuum) to 5.5 min (70 atoms, 30 k-points, cell with vacuum) on 16 vCPUs (AMD EPYC), summing to 21 min.", "Together these used 11 vCPU-hours.", "These runs were for 4 cuts of its faces together."]}}